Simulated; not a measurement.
{"formula": "C12H8Br2N4Ni", "space_group": "Fdd2", "property": "relaxed structure and formation energy", "method": {"name": "r²SCAN+rVV10", "program": "dft", "known_error": "On molecular and organic crystals with hydrogen in our tests, none with a Hubbard U, it put 14 formation energies 0.1 eV per atom below their measured enthalpies, and made volumes 5% too small, on average. Its competing phases and elements may have used one too. Put on one zero, their energies agreed within 0.13 meV per atom in nine of ten, but about one magnetic run in fifty ended in another state."}, "notes": ["The hull is built from a list of measured and predicted phases of these elements, in the same method. Most of those were relaxed by a learned potential and then loosely by DFT, which in a few left the potential's cell as it was.", "In our tests the cohesive energies of 22 transition metals missed by 0.4 eV per atom on average, and a compound carries its elements' errors in proportion.", "The formation energy leaves out zero-point energy, which matters with so much hydrogen.", "An organic compound can lie far above the hull and still keep, since its bonds change only over high barriers.", "The groups are judged by their atoms' distances, and leave out bonds to metals.", "A label such as C1 counts that element's sites, in the structure's order.", "Our list of phases has no other structure of this formula, so none was compared.", "Without a U, the gap in r²SCAN+rVV10 of a compound with moments on an open d shell can be several times too narrow.", "r²SCAN+rVV10 can choose the wrong magnetic order, or give one to a crystal that really has none."], "caution": "Some of these results are doubtful; see the notes after them.", "structure": {"cell": {"a": 26.515, "b": 26.854, "c": 3.687}, "sites": [["Ni", "8a", 0, 0, 0], ["C", "16b", 0.0036, 0.1104, 0.0337], ["C", "16b", 0.0129, 0.3411, 0.6014], ["C", "16b", 0.0239, 0.1972, 0.1347], ["C", "16b", 0.0645, 0.332, 0.6448], ["C", "16b", 0.0777, 0.4192, 0.545], ["C", "16b", 0.0969, 0.3721, 0.6115], ["N", "16b", 0.0281, 0.428, 0.5119], ["N", "16b", 0.055, 0.2271, 0.1656], ["H", "16b", 0.0432, 0.102, 0.999], ["H", "16b", 0.0782, 0.2948, 0.7021], ["H", "16b", 0.1023, 0.4512, 0.5197], ["H", "16b", 0.1129, 0.1167, 0.3921], ["Br", "16b", 0.0627, 0.0232, 0.5086]], "relaxed_in": "r²SCAN+rVV10", "before_relaxation": {"source": "a measured one from the Crystallography Open Database", "space_group": "Cc", "cell": {"a": 3.709, "b": 26.801, "c": 13.706, "beta": 97.68}, "sites": [["Ni", "4a", 0, 0.124, 0], ["C", "4a", 0.052, 0.196, 0.167], ["C", "4a", 0.066, 0.112, 0.218], ["C", "4a", 0.078, 0.211, 0.263], ["C", "4a", 0.099, 0.127, 0.316], ["C", "4a", 0.102, 0.177, 0.337], ["C", "4a", 0.115, 0.091, 0.395], ["C", "4a", 0.221, 0.359, 0.103], ["C", "4a", 0.273, 0.446, 0.17], ["C", "4a", 0.287, 0.395, 0.181], ["C", "4a", 0.326, 0.478, 0.249], ["C", "4a", 0.354, 0.378, 0.277], ["C", "4a", 0.394, 0.459, 0.341], ["N", "4a", 0.05, 0.147, 0.146], ["N", "4a", 0.123, 0.062, 0.456], ["N", "4a", 0.159, 0.327, 0.047], ["N", "4a", 0.411, 0.409, 0.354], ["H", "4a", 0.04, 0.224, 0.121], ["H", "4a", 0.058, 0.075, 0.204], ["H", "4a", 0.082, 0.246, 0.277], ["H", "4a", 0.126, 0.189, 0.405], ["H", "4a", 0.233, 0.462, 0.106], ["H", "4a", 0.326, 0.487, 0.74], ["H", "4a", 0.358, 0.341, 0.286], ["H", "4a", 0.431, 0.484, 0.391], ["Br", "4a", 0.482, 0.185, 0.952], ["Br", "4a", 0.496, 0.061, 0.046]]}}, "values": {"formation_energy_eV_per_atom": 0.005, "energy_above_hull_meV_per_atom": 276, "cohesive_energy_eV_per_atom": 5.12, "band_gap_eV": 1.99, "gap_is_direct": false, "least_direct_gap_eV": 2.38, "density_g_per_cm3": 2.16, "volume_Å3_per_atom": 12.16, "magnetic_order": "ferromagnetic", "kind_of_order_is_decided_in_this_method": false, "net_moment_μB_per_formula_unit": 2.0, "covalent_groups_of_non_metals_per_formula_unit": {"C6H4N2": 2}, "dimensions_of_bonding": 1, "is_polar": true, "nearest_neighbours_Å": {"C–H": 1.08, "C–N": 1.16, "C–C": 1.38, "Ni–N": 2.07, "Ni–Br": 2.54}, "neighbours": {"Ni": "2 N at 2.07 Å (178° apart) and 4 Br (2 at 2.54 and 2 at 2.58 Å) [NiN₂Br₄ octahedron]", "C1 and C5": "1 H at 1.08 Å, 1 N at 1.33 to 1.34 Å and 1 C at 1.39 to 1.40 Å (N–C–C 122°)", "C2": "3 C (2 at 1.40 and 1 at 1.42 Å)", "C3": "1 N at 1.16 Å and 1 C at 1.42 Å (N–C–C 178°)", "C4 and C6": "1 H at 1.08 Å and 2 C at 1.38 to 1.40 Å (C–C–C 117 to 120°)", "N1": "2 C at 1.33 and 1.34 Å (118° apart) and 1 Ni at 2.07 Å", "N2": "1 C at 1.16 Å", "H1, H2, H3 and H4": "1 C at 1.08 Å", "Br": "2 Ni at 2.54 and 2.58 Å (92° apart)"}, "shortest_distances_of_other_pairs_Å": {"Ni–Ni": 3.69}, "lowest_mixture_of_other_formulas": [{"formula": "Ni(NH3)2Br2", "space_group": "C2/m", "share_of_atoms": 0.407, "formation_energy_eV_per_atom": -0.561, "structure_is_from": "the Materials Project"}, {"formula": "C", "share_of_atoms": 0.407}, {"formula": "C3H6N6", "space_group": "P2_1/c", "share_of_atoms": 0.185, "formation_energy_eV_per_atom": -0.23}], "energy_above_that_mixture_meV_per_atom": 276}, "measured": ["The calculation began from the structure of COD 7231803 (Heine et al., CrystEngComm, 2018, doi:10.1039/C8CE01568F)."], "notes_on_the_results": {"notes": ["DFT reaches this structure both by itself and after a learned potential has taken the relaxation's first steps. No distortion of lower symmetry was looked for, except any that an order of spins or orbitals brings, so the crystal may be unstable against one.", "Another state ties with parallel spins, which are shown by convention.", "The crystal's relaxation began in space group Cc with 54 atoms in the primitive cell, and ended within 0.03 Å of the higher symmetry of space group Fdd2.", "Through its 2 N and 4 Br, Ni shares edges with 2 Ni. That count leaves out C.", "The strongest bonds, judged by their lengths, form chains, and the shortest contact between those is H–H at 2.38 Å. Between atoms other than H it is C–N at 3.33 Å.", "The formation energy is relative to ferromagnetic fcc Ni, graphite, N₂ molecules, H₂ molecules and solid Br₂.", "The magnetic order is undecided, since the lowest states are too close to rank with confidence.", "The band gap runs from the top of the valence bands at Γ in the majority spin to the bottom of the conduction bands at a point near k = (0.92, 0.9, 0.23) in the other. The least direct gap within one spin lies at the zone-boundary point k = (0.5, 0.5, 0.5). Here k is in the reciprocal axes of the conventional cell."]}, "run_times": {"relaxation_and_ground_state": ["The learned potential PET-OMat, first guess at the structure, which DFT may not use (54 atoms): 31 s on 4 vCPUs (AMD EPYC).", "r²SCAN+rVV10 single point, 10 runs: from 12 s (54 atoms, 15 k-points, light settings) to 38 s (108 atoms, 12 k-points, spin-polarised, light settings) on 16 vCPUs (AMD EPYC), summing to 4.2 min.", "r²SCAN+rVV10 relaxation, 6 runs (54 atoms, spin-polarised): from 40 s (24 k-points, 2 steps) to 2.2 min (24 k-points, 12 steps) on 16 vCPUs (AMD EPYC), summing to 9.1 min.", "r²SCAN+rVV10 single point with band energies, 2 runs (54 atoms, 80 k-points, spin-polarised): 2.2 min (bands at 63 k-points) and 2.5 min (bands at 69 k-points) on 16 vCPUs (AMD EPYC).", "Together these used 4.8 vCPU-hours."]}}